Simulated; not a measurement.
{"formula": "Ra2YPuO6", "space_group": "Fm-3m", "property": "magnetic ordering temperature, exchange couplings and magnons", "method": {"name": "r²SCAN+U (U = 1 eV on Pu) fit to collinear orders' energies, with a classical Monte Carlo", "program": "The DFT code and UppASD 6.0.2", "known_error": "Our tests had too few crystals with such spins to give its error."}, "notes": ["The couplings are from the energies of collinear orders, with the relaxed crystal held. 10 runs were made, in cells of up to 40 atoms. The k-meshes have 16 to 36 points.", "The Curie–Weiss temperature is much rougher than an ordering temperature, and can have the wrong sign where couplings compete.", "With the same couplings, quantum spins S would have mean-field and Curie–Weiss temperatures (S + 1)/S times as large as these classical ones.", "With a U the couplings and magnons may still be too strong. Classical spins order too low, which can hide that in the temperature.", "The remaining notes are on the crystal's structure and ground state.", "Nearly all the compounds of Ra from which the hull is built are copies of like elements' compounds, so a missing competing phase is likelier than usual.", "r²SCAN+U can choose the wrong magnetic order, or give one to a crystal that really has none."], "caution": "Some of these results are doubtful; see the notes after them.", "structure": {"cell": {"a": 8.776}, "sites": [["Ra", "8c", 0.25, 0.25, 0.25], ["Y", "4a", 0, 0, 0], ["Pu", "4b", 0.5, 0.5, 0.5], ["O", "24e", 0.2561, 0, 0]], "relaxed_in": "r²SCAN+U (U = 1 eV on Pu)", "starting_structure": "a guess, made by putting other elements into another crystal's structure, with its cell estimated from like compounds, by learned potentials and a fit to DFT's volumes"}, "values": {"neel_temperature_K": null}, "ground_state": {"method": "r²SCAN+U", "program": "dft", "energy_above_hull_meV_per_atom": 0, "magnetic_order": "antiferromagnetic"}, "notes_on_the_results": {"notes": ["Because of the f moments of Pu, none of the figures below is given as a value.", "They are fitted to E = −Σ J e·e over pairs of unit vectors, so a positive J favours parallel spins. There are 2 couplings, out to 8.8 Å, which take in those of longer bonds. The fit misses the energies by 0.01 meV per spin, where those energies span 2.3 meV per spin. The spins are Pu 3.0 μB, by the orders' net moments. Spin–orbit coupling is left out, and the functional describes the f moments of Pu badly, so what follows may be far from the truth.", "The chief couplings in meV, each with the first atom's number of such neighbours and how their spins lie: Pu–Pu −0.05 (12 at 6.21 Å, half opposed), −0.34 (6 at 8.78 Å, opposed).", "All of one atom's couplings add up to: Pu +2.04 meV. In such a sum each counts as positive where it favours this order. In the model, parallel spins lie 2.3 meV per spin above this order, with the structure held.", "In the model this order is stable against every small turn, so no spiral, canting or other order lies lower.", "In a classical Monte Carlo (UppASD) it orders at 5.8 K, against 7.9 K in mean field. The order's stiffness depends on distant couplings, which stand in for all longer ones, so the Monte Carlo's figure is rough. The Curie–Weiss temperature is −10 K for these classical spins.", "Magnons, by UppASD's linear spin-wave theory without anisotropy: their band is 1.6 meV wide, and long waves travel at 1.2 km/s. But the long waves depend too much on distant couplings for that to be given as a value.", "The remaining notes are on the crystal's structure and ground state.", "The ground state's moments on plutonium are the spins alone, without the orbital moments that spin–orbit coupling brings. The real moments on plutonium, and their order, may be quite different, or they may vanish."]}, "run_times": {"this_property": ["r²SCAN+U single point, 6 runs (spin-polarised): from 40 s (20 atoms, 36 k-points) to 2.9 min (40 atoms, 16 k-points) on 4 vCPUs (Intel Xeon), summing to 8.5 min.", "r²SCAN+U single point, 4 runs (40 atoms, spin-polarised): from 49 s (16 k-points) to 71 s (18 k-points) on 16 vCPUs (Intel Xeon), summing to 4.1 min.", "UppASD, classical Heisenberg Monte Carlo temperature scan with the model's ground state and spin waves (2 spins and 18 couplings per cell, supercells of some thousands of spins): 17 s on 16 vCPUs (Intel Xeon).", "Together these used 1.7 vCPU-hours."]}}